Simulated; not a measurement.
{"formula": "NaLuS2", "space_group": "R-3m", "property": "relaxed structure and ground state", "method": {"name": "LAK", "program": "VASP 6.6.1", "in_general": "The crystal is relaxed with density functional theory in VASP, a plane-wave PAW code, using LAK, a meta-GGA functional, with spin. DFT starts from a learned potential's guess (PET-MAD or PET-OMat) where that lies near the starting structure, and from the starting structure too where the guess goes far. A few collinear magnetic orders are tried wherever a moment survives, and the relaxation keeps the starting symmetry unless such an order lowers it. All this is at 0 K, for perfectly ordered crystals, without zero-point energy, spin–orbit coupling, a Hubbard U or long-range dispersion forces. VASP gives the energies, forces and stresses, and our own optimiser moves the atoms and the cell, with the stress corrected for the finite cutoff."}, "structure": {"cell": {"a": 3.91, "c": 19.764}, "sites": [["Na", "3a", 0, 0, 0], ["Lu", "3b", 0, 0, 0.5], ["S", "6c", 0, 0, 0.2422]], "relaxed_in": "LAK", "starting_structure": "a measured one from the Crystallography Open Database", "before_relaxation": {"space_group": "R-3m", "cell": {"a": 3.891, "c": 19.85}, "sites": [["Na", "3a", 0, 0, 0], ["Lu", "3b", 0, 0, 0.5], ["S", "6c", 0, 0, 0.2415]]}}, "values": {"volume_Å3_per_atom": 21.81, "density_g_per_cm3": 4.99, "formation_energy_eV_per_atom": -2.099, "band_gap_eV": 3.01, "least_direct_gap_eV": 3.96, "magnetic_order": "none"}, "measured": ["Measured at 300 K: a = 3.891 Å and c = 19.850 Å (Fábry et al., Acta Crystallographica C, 2014; COD 2019541). The relaxed volume is 0.5% larger. In the measured cell, the relaxed fractional coordinates put every atom within 0.02 Å of its measured place."], "notes_on_the_results": {"notes": ["Relaxed NaLuS₂: space group R-3m, 4 atoms in the primitive cell, 21.81 Å³ per atom, 4.99 g/cm³", "Neighbours: Na has 6 S at 2.89 Å [NaS₆ octahedron, angles 85 to 95°]. Lu has 6 S at 2.71 Å [LuS₆ octahedron]. S has 3 Lu at 2.71 Å and 3 Na at 2.89 Å. The shortest Na–Na distance is 3.91 Å, Lu–Lu 3.91 Å and Na–Lu 3.99 Å.", "Formation energy: −2.099 eV per atom, from bcc Na (space group Im-3m), hcp Lu (space group P6_3/mmc, ferromagnetic in LAK, unlike the real metal) and orthorhombic S₈ (space group Fddd).", "Magnetism: no moments survive from a start with parallel spins.", "Band gap (LAK): 3.01 eV, indirect, from Γ to the zone-boundary point k = (0, 0.5, 1). The least direct gap is 3.96 eV, at the zone-boundary point k = (0, 0.5, 1). Here k is in the reciprocal axes of the conventional cell."]}, "run_times": {"this_calculation": ["VASP, LAK single point, 2 runs (4 atoms): 41 s (64 k-points, spin-polarised, light settings) and 62 s (256 k-points) on 4 vCPUs (Intel Xeon).", "The learned potential PET-OMat, finite-difference Hessian to precondition DFT's relaxation (4 atoms): 11 s on 4 vCPUs (AMD EPYC).", "VASP, LAK relaxation (4 atoms, 64 k-points, 3 steps): 1.8 min on 4 vCPUs (Intel Xeon).", "VASP, LAK single point with band energies (4 atoms, 108 k-points, bands at 107 k-points): 3.7 min on 4 vCPUs (Intel Xeon).", "Together these used 30 vCPU-minutes."]}}